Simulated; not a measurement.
{"formula": "KInBr3", "space_group": "P-3", "property": "band gap", "method": {"name": "HSE06, without phonons or spin–orbit coupling, but for the values that name the coupling", "program": "dft", "known_error": "In our tests on 31 oxides and halides of Zn, Cd, Ga, In, Ge, Sn or Sb, HSE06's gap was nearly always narrower than the measured one, by 0.55 eV on average."}, "values": {"band_gap_eV": 3.32, "gap_type": "indirect", "valence_top_at": "Γ", "conduction_bottom_at": "A", "least_direct_gap_eV": 3.38, "least_direct_gap_at": "A", "band_gap_with_spin_orbit_eV": 3.31}, "structure": {"cell": {"a": 8.469, "c": 10.733}, "sites": [["K", "2c", 0, 0, 0.2379], ["K", "2d", "1/3", "2/3", 0.3714], ["In", "2d", "1/3", "2/3", 0.7428], ["In", "2d", "1/3", "2/3", 0.997], ["Br", "6g", 0.086, 0.3898, 0.1243], ["Br", "6g", 0.0956, 0.3811, 0.6193]], "relaxed_in": "r²SCAN+rVV10", "starting_structure": "a calculated one from the Materials Project"}, "ground_state": {"method": "r²SCAN+rVV10", "program": "dft", "energy_above_hull_meV_per_atom": 0, "band_gap_eV": 2.8, "magnetic_order": "none"}, "notes_on_the_results": {"notes": ["At their nearest, the two edges' k-points lie 0.29 Å⁻¹ apart.", "The gap with spin–orbit coupling is HSE06's, less the 0.01 eV that the coupling takes from the gap in r²SCAN on this structure."]}, "run_times": {"this_property": ["HSE06 single point with band energies (20 atoms, 18 k-points, bands at 2 k-points): 31 s on 32 vCPUs (AMD EPYC).", "r²SCAN single point (20 atoms, 18 k-points): 10 s on 4 vCPUs (AMD EPYC).", "r²SCAN single point (20 atoms, 72 k-points): 9 s on 16 vCPUs (AMD EPYC).", "r²SCAN single point with band energies, 2 runs (20 atoms, 18 k-points): 9 s (bands at 14 k-points) and 15 s (bands at 37 k-points) on 16 vCPUs (AMD EPYC).", "r²SCAN single point with band energies (20 atoms, 18 k-points, bands at 7 k-points): 14 s on 4 vCPUs (AMD EPYC).", "r²SCAN+SOC single point with band energies (20 atoms, 18 k-points, with a search for the band edges over many further k-points): 16 s on 16 vCPUs (AMD EPYC).", "Together these used 31 vCPU-minutes.", "Of these, the runs added for a study of the band edges with spin–orbit coupling (methods run: r²SCAN, r²SCAN+SOC) used 15 vCPU-minutes.", "A calculation may also rest on runs that weren't added for it."]}}